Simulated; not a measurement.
{"property": "capture of carriers at a defect's level", "host": "β-Ga₂O₃", "formula": "Ga2O3", "space_group": "C2/m", "defect": "Mg on a site of Ga next to N on a site of O", "symbol": "Mg_Ga–N_O", "level": "(-1/-2)", "lies_on": "site 2 of Ga's 2 kinds (6 O at a mean 2.00 Å in the crystal) and site 3 of O's 3 kinds (3 Ga at a mean 1.87 Å in the crystal)", "method": "Every value is calculated by DFT, and not measured, in our plane-wave PAW DFT code. Each is under its method's name: the screened hybrid HSE06; DD-r²SCAN, which is r²SCAN with a share of 1/ε∞ = 0.265 of unscreened exact exchange; the middle-range hybrid HISS; or plain r²SCAN, whose gap is too narrow. The cell has 170 sites, on r²SCAN's lattice, with one mean-value k-point and smooth cutoffs centred on 510 eV (HSE06 and HISS) and 540 eV (DD-r²SCAN and r²SCAN). Each charge's start came from a search of many sites, shapes and spins in r²SCAN and HSE06, on an earlier build. HSE06 relaxed those starts. To find two states that a downhill path joins, one charge's structure is then given the other charge and relaxed. Each method relaxed both states at those spins, and followed each along the line through the minima, with closed shells kept unpolarised. Lower electronic states were searched for at both minima's structures, and not at the other points. The points take a looser SCF tolerance than the default, which moved a test's energy by under 0.2 meV. Where the carrier leaves its orbital on the defect, the difference of the two curves is extended as a straight line. Levels have Kumagai and Oba's correction (Phys. Rev. B 89, 195205), and count from that method's own band edges. The ions beyond the cell are added, as a second vibration that a point charge displaces, to the relaxation energies, Huang–Rhys factors, light, barriers and cross-sections. Cross-sections follow Alkauskas, Yan and Van de Walle (Phys. Rev. B 90, 075202), on each method's anharmonic curves. All take HSE06's electron–phonon coupling with the bands within 26 meV of the edge, uncorrected for the cell's charge, and a point charge's Sommerfeld factor at HSE06's harmonic mean mass. That analysis is by our own code. There is no spin–orbit coupling, dispersion term, vibrational entropy or narrowing of the gap by vibrations.", "lab_check": {"result": "This kind missed most of the marks that were set before it was compared with measurements. Only its levels passed. The figures are HSE06's, mostly for Si, Ge and GaN, and no gate oxide or silicon nitride was checked.", "levels": "Passed in HSE06 and DD-r²SCAN, and missed in the other two. 55 of 57 were found, and missed by 0.13 eV on average (10% of the gap), and by up to 0.67. DD-r²SCAN's missed by 0.13, HISS's by 0.18 and r²SCAN's by 0.28. Differences within a host missed by 0.14 eV, which is 90% of their mean size, though those over 0.2 eV had the right sign in 93% of pairs. The only three in oxides (Ga₂O₃ and ZnO) were all about 0.4 eV too shallow (34 to 71% of their depth). HSE06's gaps of GaN and AlN are 8% too narrow, and the other hybrids' 5 to 16% too wide. Oxides' gaps may be further off.", "relaxation_energies": "Missed. 20 were too large by 0.17 eV on average (53% of the measured mean), as an offset and not a factor, and the other hybrids' were larger still. In GaN about 0.07 eV of that comes from how the measured ones are defined. Changes within a host were good to 28%, and those over 0.1 eV had the right sign in 96% of pairs. Ten phonon energies were 37% too low, largely as they leave out the ions beyond the cell.", "light": "Missed. All 16 energies were too low, by 0.45 eV on average (17%; DD-r²SCAN's missed by 12% and HISS's by 11%) and by up to 1.3 in ZnO, though changes over 0.2 eV within a host all had the right sign. Ten widths in GaN were within 11% on average, but their order was unreliable.", "cross_sections": "Missed badly. 30 of 44 got a value. The 16 that release under three times their relaxation energy were off by a median factor of 10, and by up to 10⁵. The other 14 were off by a median factor of about 6,000, and by up to 10¹⁰ or more, nearly all too low, as were all 7 at attractive centres.", "barriers": "Missed. The cross-sections' own had a value for only 11, which missed by 0.02 eV on average, or as much as their size. Of the 16 classical barriers on the curves, 8 were under 0.1 eV, and the rest were 0.12 to 2.3 eV. So a high barrier or a small cross-section here doesn't show that the real capture is slow."}, "known_error": "A random sample, of 69 levels of 25 defects, was repeated in HSE06 in a cell about twice as large, at one k-point. In gaps over 2 eV the levels moved by 0.3% of the gap on average, the relaxation energies by 1.5% of their mean and the barriers by 5% of theirs. In narrower gaps those were 1.3%, 7% and 27%, the last mostly in a few cases. Cross-sections typically moved under twofold, but at worst by over 10⁵ (in Ge). By the later, fuller set of those repeats, about one in nine distances between the minima, and one in seven Huang–Rhys factors, moved by 10% or more. Searching 26 crossings in all coordinates changed their barriers by about 20% of their mean, and lowered 5 by over 0.1 eV. In a small cell, VASP's HSE06 repeated 172 sums of the two relaxation energies to 0.3% of their mean in the wider gaps, and to 0.5% in the narrower. In one more it ended in another electronic state, and was 55% higher. A barrier that rests on an extended curve is rough. Searching 61 defects again, with three times the random moves, found a lower state at 7 of their 183 stable charges (4%).", "definitions": "Q is the mass-weighted distance along the straight line from the higher charge's minimum (x = 0) to the lower's (x = 1). A charge's relaxation energy is its energy at the other's structure above its own minimum. Its phonon energy is from the cell's curvature along Q about that minimum, and its Huang–Rhys factor counts the phonons in its relaxation. A barrier on the curves is the least classical energy at which the two states meet, with the carrier at its band's edge. Tunnelling or a crossing off the line can make a real activation energy far lower, and a repulsive centre's field adds to it. Marcus's is (released − λ)²/4λ, for the mean relaxation energy λ, where the two are within twofold. A capture is inverted if it releases more than the final charge's relaxation energy. Light's energies are vertical ones, between the level and that band's edge. They're given where they lie in the gap and both charges keep the carrier on the defect, and don't show that it glows. A width is at half height, for a Gaussian. It takes one vibration along the line for all those in the cell, and so is narrower than they would give wherever soft and stiff ones both take part. A cross-section is for direct capture by many phonons alone, into one final structure, and is the coefficient over √(3kT/m), with the density-of-states mass. It leaves out capture through excited or hydrogen-like states, other vibrations, Auger capture and light, so a real one can be far larger. The carrier is taken to be in its band, though many oxides trap holes by themselves. A host's atom between the sites, with an empty site beside it, has sometimes just swung aside by about 1 Å, with its bonds whole. A small v is a vacancy.", "notes_with_values_in_HSE06_unless_they_name_another_method": ["In this host HSE06 traps a hole with no defect, about 0.24 eV from its band's edge. So a defect binds one only by as much as its level is deeper than that.", "Some of these results are doubtful; see the notes after them."], "band_gap_eV": {"HSE06": 4.21, "DD-r²SCAN": 5.54, "HISS": 5.39, "r²SCAN": 3.02}, "level_above_valence_band_eV": {"HSE06": 3.83, "DD-r²SCAN": 4.74, "HISS": 4.63, "r²SCAN": 2.98}, "distance_between_the_minima_u½Å": {"HSE06": 1.88, "DD-r²SCAN": 1.87, "HISS": 1.87, "r²SCAN": 1.82}, "longest_move_of_an_atom_Å": {"HSE06": 0.19, "DD-r²SCAN": 0.18, "HISS": 0.17, "r²SCAN": 0.19}, "part_of_each_relaxation_energy_from_ions_beyond_the_cell_eV": 0.3, "states": [{"charge": -1, "net_spin_μB": 1, "structure_in_HSE06": "One Mg lies on a 6-fold site of Ga, with 5 O at 2.03 to 2.16 Å and 1 N at 2.05 Å. One N lies on a 3-fold site of O, with 2 Ga at 1.85 Å and 1 Mg at 2.05 Å. Those two atoms are 2.05 Å apart.", "relaxation_energy_eV": {"HSE06": 1.05, "DD-r²SCAN": 1.1, "HISS": 1.13, "r²SCAN": 0.98}, "phonon_energy_meV": {"HSE06": 42, "DD-r²SCAN": 44, "HISS": 44, "r²SCAN": 41}, "Huang_Rhys_factor": {"HSE06": 22.0, "DD-r²SCAN": 22.0, "HISS": 23.0, "r²SCAN": 20.0}}, {"charge": -2, "net_spin_μB": 0, "structure_in_HSE06": "One Mg lies on a 6-fold site of Ga, with 1 N at 1.96 Å and 5 O at 2.06 to 2.20 Å. One N lies on a 3-fold site of O, with 2 Ga at 1.78 Å and 1 Mg at 1.96 Å. Those two atoms are 1.96 Å apart.", "relaxation_energy_eV": {"HSE06": 1.05, "DD-r²SCAN": 1.11, "HISS": 1.14, "r²SCAN": 0.92}, "phonon_energy_meV": {"HSE06": 43, "DD-r²SCAN": 45, "HISS": 46, "r²SCAN": 42}, "Huang_Rhys_factor": {"HSE06": 21.0, "DD-r²SCAN": 22.0, "HISS": 22.0, "r²SCAN": 19.0}}], "electron_capture": {"reaction": "Mg_Ga–N_O(-1) + e⁻ → Mg_Ga–N_O(-2)", "centre": "repulsive", "energy_released_eV": {"HSE06": 0.38, "DD-r²SCAN": 0.81, "HISS": 0.76, "r²SCAN": 0.04}, "barrier_on_the_curves_eV": {"DD-r²SCAN": 0.02, "HISS": 0.03}, "Marcus's_barrier_eV": {"HSE06": 0.11, "DD-r²SCAN": 0.02, "HISS": 0.03, "r²SCAN": 0.22}, "absorbed_light_that_frees_the_carrier_eV": {"HSE06": 1.43, "DD-r²SCAN": 1.91, "HISS": 1.88, "r²SCAN": 1.02}, "doubts_on_the_cross_section": "With the coupling at Mg_Ga–N_O(-1) instead, HSE06 gives 3.1e-17 cm².", "direct_multiphonon_cross_section_at_300_K_cm²": {"HSE06": 2.4e-20, "DD-r²SCAN": 6.2e-19, "HISS": 4e-19, "r²SCAN": 2e-22}, "its_range_among_the_hybrids_in_decades": 1.4, "in_HSE06": {"coupling_eV_per_u½Å": 0.0035, "coupling_taken_at": "Mg_Ga–N_O(-2)", "Sommerfeld_factor_at_300_K": 0.029, "coefficient_at_300_K_cm³_per_s": 5.3e-13, "cross_section_cm²": {"150 K": 2.9e-21, "450 K": 7.4e-20}, "its_activation_energy_near_300_K_eV": 0.08}}, "hole_capture": {"reaction": "Mg_Ga–N_O(-2) + h⁺ → Mg_Ga–N_O(-1)", "centre": "attractive", "energy_released_eV": {"HSE06": 3.83, "DD-r²SCAN": 4.74, "HISS": 4.63, "r²SCAN": 2.98}, "barrier_rests_on_an_extended_curve_in": "r²SCAN", "barrier_on_the_curves_eV": {"DD-r²SCAN": "over 2.5", "HISS": "over 2.5"}, "Marcus's_barrier_eV": {"HSE06": 1.83, "DD-r²SCAN": "over 2.5", "HISS": "over 2.5", "r²SCAN": 1.08}, "emitted_light_eV": {"HSE06": 2.77, "DD-r²SCAN": 3.63, "HISS": 3.51, "r²SCAN": 2.0}, "its_width_at_0_K_eV": {"HSE06": 0.55, "DD-r²SCAN": 0.57, "HISS": 0.58, "r²SCAN": 0.53}, "doubts_on_the_cross_section": "In HSE06 the capture releases over three times its relaxation energy, where one vibration gives far too little, and other routes usually take over. An attractive centre often captures much faster through its hydrogen-like states.", "direct_multiphonon_cross_section_at_300_K_cm²": {"HSE06": "under 1e-24", "DD-r²SCAN": "under 1e-24", "HISS": "under 1e-24", "r²SCAN": 4.8e-22}, "in_HSE06": {"coupling_eV_per_u½Å": 0.025, "coupling_taken_at": "Mg_Ga–N_O(-1)", "Sommerfeld_factor_at_300_K": 56.0}}, "agreement_between_methods": {"the_level_lies": {"in the gap's upper half": "HSE06, DD-r²SCAN, HISS and r²SCAN"}, "the_lower_barrier_on_the_curves_is": {"the electron's": "HSE06, DD-r²SCAN, HISS and r²SCAN"}, "the_electron's_capture_is": {"not inverted": "HSE06, DD-r²SCAN, HISS and r²SCAN"}, "the_hole's_capture_is": {"inverted": "HSE06, DD-r²SCAN, HISS and r²SCAN"}, "range_of_λ_among_the_hybrids_as_percent_of_its_mean": 7}, "atoms_in_HSE06": {"orbital_that_takes_the_carrier": "By Löwdin's projections at x = 0.5 and one k-point, which can make like atoms differ, it has 77% on N1 (mostly p), and 1% on the half of the atoms that is furthest from the defect.", "bonds_and_near_distances_that_change_most_Å_from_-1_to_-2": ["Mg1–N1 2.049 → 1.956", "Ga2–N1 1.851 → 1.776", "Ga1–N1 1.851 → 1.776", "Ga1–O7 1.882 → 1.936", "Ga2–O8 1.881 → 1.935", "Ga3–O9 2.086 → 2.137"], "columns": "atom | place at x = 0, in Å from the defect's middle | move to x = 1, in Å | moments at x = 0 and 1, in μB | Bader charges likewise", "nearest_atoms": ["Mg1 | 1.01 0.00 0.17 | -0.05 0.00 -0.02 | 0.02 0.00 | 1.75 1.74", "N1 | -1.01 0.00 -0.17 | 0.04 0.00 0.04 | 0.78 0.00 | -1.24 -1.76", "Ga1 | -2.00 1.54 -0.46 | 0.07 -0.07 0.01 | 0.04 0.00 | 1.90 1.85", "Ga2 | -2.00 -1.54 -0.46 | 0.07 0.07 0.02 | 0.04 0.00 | 1.90 1.85", "O1 | 1.36 -1.60 -1.03 | 0.06 -0.02 -0.01 | 0.01 0.00 | -1.40 -1.40", "O2 | 1.36 1.60 -1.03 | 0.06 0.02 -0.01 | 0.01 0.00 | -1.40 -1.40", "O3 | 2.90 0.00 0.92 | -0.02 0.00 0.00 | 0.00 0.00 | -1.40 -1.40", "O4 | 0.80 1.60 1.60 | 0.01 0.02 0.01 | 0.00 0.00 | -1.39 -1.38", "O5 | 0.80 -1.60 1.60 | 0.01 -0.02 0.02 | 0.00 0.00 | -1.38 -1.38", "O6 | -1.54 0.00 2.50 | -0.05 0.00 0.18 | 0.04 0.00 | -1.33 -1.34", "O7 | -3.34 1.55 0.86 | -0.01 0.01 0.00 | 0.01 0.00 | -1.35 -1.35", "O8 | -3.34 -1.55 0.85 | -0.01 -0.02 0.00 | 0.01 0.00 | -1.35 -1.35", "Ga3 | -2.09 0.00 -3.38 | 0.00 0.00 0.06 | 0.00 0.00 | 2.04 2.03", "O9 | -1.93 1.51 -4.80 | -0.01 0.01 -0.01 | 0.00 0.00 | -1.35 -1.35"]}, "curves_in_HSE06": {"columns": "x | Q in u½Å | the cell's energy in eV above its own minimum, of Mg_Ga–N_O(-1) | of Mg_Ga–N_O(-2). Brackets mark a point that the curve leaves out, as one charge's electrons are changing their state there or before it, and a dash one that wasn't obtained.", "points": ["-1.87 | -3.52 | 2.596 | (4.771)", "-1.37 | -2.57 | 1.398 | (3.507)", "-0.90 | -1.68 | 0.598 | (2.418)", "-0.43 | -0.81 | 0.139 | 1.476", "0.00 | 0.00 | 0.000 | 0.755", "0.25 | 0.47 | 0.047 | 0.432", "0.50 | 0.94 | 0.188 | 0.195", "0.75 | 1.41 | 0.425 | 0.049", "1.00 | 1.88 | 0.758 | 0.000", "1.42 | 2.67 | 1.540 | 0.145", "1.86 | 3.48 | 2.639 | 0.607", "2.29 | 4.30 | 4.039 | 1.408", "2.75 | 5.15 | (5.754) | 2.609"]}, "host_crystal": {"primitive_cell_Å": ["0.0000 3.0398 0.0000", "-1.3888 0.0000 5.6410", "6.1283 -1.5199 0.0022"], "supercell_matrix": [[-2, -2, -1], [-4, 1, 0], [1, -1, -2]], "nearest_image_Å": 12.6, "means_over_directions_in_r²SCAN": {"optical_permittivity": 3.78, "static_permittivity": 11.0, "mean_longitudinal_optical_phonon_meV": 80}, "masses_of_one_band_and_valley_in_HSE06": {"electron": {"density_of_states": 0.27, "harmonic_mean": 0.27}, "hole": {"density_of_states": 3.7, "harmonic_mean": 3.6}}}, "notes_on_the_results": {"notes_with_values_in_HSE06_unless_they_name_another_method": ["This Mg_Ga–N_O(-2) lies 0.73 eV above the lowest that was found at that charge, which lies on site 2 of Ga's 2 kinds (6 O at a mean 2.00 Å in the crystal) and site 2 of O's 3 kinds (4 Ga at a mean 2.01 Å in the crystal). The level between the two charges' lowest states, which needs a change of site, is at 3.10 eV from the valence band's edge.", "In the search for starts this pair at -1 and -2 lay above its separated parts at every Fermi level, so there it isn't bound, and would last only while they can't move."]}, "run_times": ["HSE06 relaxation and search for lower electronic states in our DFT code, 4 runs (170 atoms): 23 to 34 s each on one H100.", "HSE06 in our DFT code: both charges' relaxations, the points of both curves, and the searches for lower electronic states (170 atoms): 203 s on one H100.", "HSE06 relaxation of the perfect supercell, and band edges in the primitive cell, in our DFT code (170 atoms): 19 s on one H200.", "HSE06 electron–phonon couplings with the band edges in our DFT code (170 atoms): 167 s on one H100.", "DD-r²SCAN in our DFT code: both charges' relaxations, the points of both curves, and the searches for lower electronic states (170 atoms): 244 s on one H100.", "DD-r²SCAN relaxation of the perfect supercell, and band edges in the primitive cell, in our DFT code (170 atoms): 17 s on one H200.", "HISS in our DFT code: both charges' relaxations, the points of both curves, and the searches for lower electronic states (170 atoms): 272 s on one H100.", "HISS relaxation of the perfect supercell, and band edges in the primitive cell, in our DFT code (170 atoms): 51 s on one H200.", "r²SCAN in our DFT code: both charges' relaxations, the points of both curves, and the searches for lower electronic states (170 atoms): 1,038 s on 32 vCPUs (AMD EPYC 9755).", "r²SCAN relaxation of the perfect supercell, and band edges in the primitive cell, in our DFT code (170 atoms): 20 s on 32 vCPUs (AMD EPYC)."]}